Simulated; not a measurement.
{"formula": "Sr8MgMn6O20", "space_group": "P1", "property": "band gap", "method": {"name": "HSE06, without phonons or spin–orbit coupling", "program": "dft", "known_error": "In our tests on 44 magnetic insulators of 3d metals, HSE06 missed the measured gap, mostly an edge of absorption, by 0.7 eV on average, and was usually too wide."}, "notes": ["Whether the gap is direct is judged in the zone of the magnetic cell, which is twice as large as the crystal's primitive cell and folds its bands.", "Excitations within a partly filled d shell can absorb light far below this gap.", "The remaining notes are on the crystal's structure and ground state.", "r²SCAN+U can choose the wrong magnetic order, or give one to a crystal that really has none."], "structure": {"cell": {"a": 5.49, "b": 6.703, "c": 13.4, "alpha": 88.83, "beta": 89.27, "gamma": 66.21}, "sites": [["Sr", "1a", 0, 0, 0], ["Sr", "1a", 0.0038, 0.9513, 0.2994], ["Sr", "1a", 0.2326, 0.5037, 0.5331], ["Sr", "1a", 0.2986, 0.4147, 0.9623], ["Sr", "1a", 0.4734, 0.0223, 0.7739], ["Sr", "1a", 0.5196, 0.9182, 0.5095], ["Sr", "1a", 0.7375, 0.5189, 0.2899], ["Sr", "1a", 0.761, 0.4501, 0.7537], ["Mg", "1a", 0.2277, 0.5306, 0.1675], ["Mn", "1a", 0.1257, 0.7232, 0.7865], ["Mn", "1a", 0.3728, 0.2368, 0.3071], ["Mn", "1a", 0.5148, 0.9794, 0.1495], ["Mn", "1a", 0.6482, 0.6878, 0.9867], ["Mn", "1a", 0.8598, 0.2391, 0.4949], ["Mn", "1a", 0.9906, 0.9775, 0.6393], ["O", "1a", 0.0248, 0.9093, 0.5014], ["O", "1a", 0.1079, 0.2219, 0.3956], ["O", "1a", 0.1088, 0.2003, 0.6006], ["O", "1a", 0.1714, 0.2357, 0.1876], ["O", "1a", 0.2184, 0.5476, 0.3125], ["O", "1a", 0.2724, 0.4209, 0.7846], ["O", "1a", 0.3293, 0.7612, 0.672], ["O", "1a", 0.3731, 0.7345, 0.8736], ["O", "1a", 0.3935, 0.6808, 0.0857], ["O", "1a", 0.4861, 0.0212, 0.008], ["O", "1a", 0.5135, 0.922, 0.2938], ["O", "1a", 0.6102, 0.2112, 0.4086], ["O", "1a", 0.6106, 0.2479, 0.209], ["O", "1a", 0.6549, 0.1989, 0.6063], ["O", "1a", 0.7117, 0.5329, 0.4881], ["O", "1a", 0.8058, 0.3904, 0.9605], ["O", "1a", 0.8652, 0.762, 0.6755], ["O", "1a", 0.8661, 0.7607, 0.1358], ["O", "1a", 0.8849, 0.7428, 0.8911], ["O", "1a", 0.9626, 0.0453, 0.776]], "relaxed_in": "r²SCAN+U (U = 1.7 eV on Mn)", "starting_structure": "a calculated one from the Materials Project"}, "values": {"band_gap_eV": 2.82, "gap_type": "indirect, but nearly direct", "least_direct_gap_eV": 2.84, "sizes_of_the_largest_moments_within_atomic_spheres_μB": {"Mn": 3.27}}, "ground_state": {"method": "r²SCAN+U", "program": "dft", "energy_above_hull_meV_per_atom": 72, "band_gap_eV": 1.7, "magnetic_order": "antiferromagnetic"}, "run_times": {"this_property": ["HSE06 single point with band energies (70 atoms, 6 k-points, bands at 3 k-points, spin-polarised): 2.5 min on 32 vCPUs (AMD EPYC)."]}}